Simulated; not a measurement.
{"formula": "K2Ag2NiCl6", "space_group": "C2/m", "property": "refractive index and optical absorption", "method": {"name": "r²SCAN+U+rVV10 by independent particles, moved to HSE06's gap, without excitons, local fields, phonons or spin–orbit coupling", "program": "dft", "known_error": "We have no test on magnets, and in our tests on 54 other crystals with direct gaps over 1.2 eV, it missed the refractive index measured below the gap by 3% on average."}, "notes": ["In a magnet one shift for all transitions is crude, and those within an ion's own shell, which colour many such crystals, are missing.", "The onsets share the error of HSE06's gap. In our tests on 44 magnetic insulators of 3d metals, HSE06 missed the measured gap, mostly an edge of absorption, by 0.7 eV on average, and was usually too wide.", "Coordinates of k are in the reciprocal axes of the conventional cell.", "The remaining notes are on the crystal's structure and ground state.", "In our tests on five chlorides and bromides, the gap in r²SCAN with a U was up to 1.5 eV too narrow.", "r²SCAN+U+rVV10 can choose the wrong magnetic order, or give one to a crystal that really has none."], "caution": "Some of these results are doubtful; see the notes after them.", "values": {"refractive_index_at_long_wavelengths": 1.69, "electronic_permittivity": 2.86, "refractive_index_at_589_nm": 1.72, "refractive_index_at_589_nm_by_polarisation": {"at 26° from a": 1.7, "along b": 1.7, "at 14° from c": 1.76}, "birefringence_at_long_wavelengths": 0.057, "birefringence_at_589_nm": 0.061, "abbe_number": 36, "onset_of_direct_absorption_at_1_per_μm_eV": 3.86, "onset_above_band_gap_eV": 0.13, "onset_of_direct_absorption_at_10_per_μm_eV": 5.76, "direct_absorption_at_589_nm_per_μm": 0, "efficiency_of_an_ideal_solar_cell_0.5_μm_thick_by_direct_absorption_percent": 0.2}, "structure": {"cell": {"a": 7.448, "b": 12.658, "c": 6.652, "beta": 101.41}, "sites": [["K", "4g", 0, 0.3347, 0], ["Ag", "4h", 0, 0.1224, 0.5], ["Ni", "2a", 0, 0, 0], ["Cl", "4i", 0.229, 0, 0.7915], ["Cl", "8j", 0.1737, 0.1378, 0.2221]], "relaxed_in": "r²SCAN+U+rVV10 (U = 2.4 eV on Ni)", "starting_structure": "a calculated one from the Alexandria database"}, "ground_state": {"method": "r²SCAN+U+rVV10", "program": "dft", "energy_above_hull_meV_per_atom": 76, "magnetic_order": "ferromagnetic", "kind_of_order_is_decided_in_this_method": false}, "notes_on_the_results": {"notes": ["Every transition is moved up by 1.21 eV, which makes the least direct gap 3.73 eV, as in HSE06. That is also its band gap.", "The transition across r²SCAN+U+rVV10's least direct gap, at the zone-boundary point k = (0, 1, 0.5), is forbidden or nearly so: its Kane energy 2|p|²/m is under 0.01 eV. The first transition at that point whose mean Kane energy is 1 eV or more lies 2.22 eV higher.", "Some polarisation reaches 1 per μm at 3.81 eV, but from 4.24 to 4.61 eV none does, and only at 5.01 eV do they all. The first polarisation lies along b and the last at 31° from a, 90° apart. In between, the strongest absorption falls back to 0.00 per μm, at 4.43 eV.", "Up to 11 eV, the mean ε₂, smoothed by 0.1 eV, has peaks of 0.43 at 4.9 eV, 0.98 at 5.9 eV and 3.3 at 8.3 eV.", "A weaker band lies below the main absorption, and the onset at 1 per μm may be either's.", "The remaining notes are on the crystal's structure and ground state.", "The magnetic order is undecided, since the lowest states are too close to rank with confidence.", "The gap depends on the order: in r²SCAN+U+rVV10 and on the same k-points, another state, with opposed spins and no net moment, has a gap that is 0.06 eV wider."]}, "run_times": {"this_property": ["HSE06 single point with band energies (11 atoms, 24 k-points, bands at 4 k-points, spin-polarised): 31 s on 16 vCPUs (Intel Xeon).", "r²SCAN+U+rVV10 single point with independent-particle optics (11 atoms, 150 k-points, 119 bands, k·p interpolation between the k-points, spin-polarised): 53 s on 16 vCPUs (Intel Xeon).", "r²SCAN+U+rVV10 single point with independent-particle optics (11 atoms, 150 k-points, 1 k-point for the optics, 29 empty bands, spin-polarised): 59 s on 16 vCPUs (Intel Xeon).", "Together these used 38 vCPU-minutes."]}}